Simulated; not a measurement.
{"formula": "BaSrAuP", "space_group": "F-43m", "property": "Seebeck coefficient against doping and temperature", "of": {"carriers": "electrons"}, "method": {"name": "Boltzmann equation at a constant relaxation time, on r²SCAN's bands with spin–orbit coupling and without rVV10", "program": "The DFT code and BoltzTraP2 26.3.1", "known_error": "In our tests on 18 doped crystals with gaps under 1 eV in r²SCAN, it missed 76 measured coefficients by 24 μV/K in the median, and nine in ten by under 100."}, "notes": ["BoltzTraP2 interpolated the bands from 286 k-points that symmetry leaves distinct, and misses further points near the edges by about 1 meV.", "Each mass is that of one parabolic band with as many electrons and the same conductivity or Seebeck coefficient. Those are of the electrons alone, and count the undoped crystal's own among them.", "While one sign of carrier conducts, the coefficient depends on how the relaxation time changes with energy, and not on its length. The second set of values has scattering in proportion to the density of states, which in doped crystals missed measurements by more, nearly always falling short, and sometimes had the wrong sign.", "The highest power factor is sought among the dopings of 10¹⁷ to 10²¹ per cm³ that give the coefficient the carriers' own sign, and leave the Fermi level within 0.5 eV of the gap.", "Doping only moves the Fermi level in the static crystal's bands, which is crude at 10²¹ per cm³. Phonon drag and polarons are left out, and whether the crystal can be so doped or so heated isn't calculated."], "caution": "Some of these results are doubtful; see the notes after them.", "structure": {"cell": {"a": 7.657}, "sites": [["Ba", "4a", 0, 0, 0], ["Sr", "4b", 0.5, 0.5, 0.5], ["Au", "4c", 0.25, 0.25, 0.25], ["P", "4d", 0.75, 0.75, 0.75]], "relaxed_in": "r²SCAN+rVV10", "starting_structure": "a calculated one from the Alexandria database"}, "values": {"net_doping_per_cm3": [1e+18, 1e+19, 1e+20, 1e+21], "seebeck_coefficient_microvolt_per_K": {"300 K": [-482, -287, -116, -35], "600 K": [-574, -378, -192, -68], "900 K": [-320, -427, -247, -98]}, "seebeck_coefficient_with_scattering_by_density_of_states_microvolt_per_K": {"300 K": [-428, -236, -76, 15], "600 K": [-516, -320, -136, 6], "900 K": [-410, -366, -179, -17]}, "conductivity_over_relaxation_time_1e18_per_ohm_m_s": {"300 K": [0.16, 1.6, 15, 100], "600 K": [0.14, 1.4, 14, 94], "900 K": [0.29, 1.2, 12, 83]}, "undoped_seebeck_coefficient_microvolt_per_K": {"600 K": -249, "900 K": -155}, "undoped_seebeck_coefficient_with_scattering_by_density_of_states_microvolt_per_K": {"600 K": -494, "900 K": -344}, "undoped_conductivity_over_relaxation_time_1e18_per_ohm_m_s": {"600 K": 0.0098, "900 K": 0.24}, "undoped_carriers_of_each_sign_per_cm3": {"600 K": 4.6e+16, "900 K": 1.3e+18}, "fermi_level_above_the_conduction_band_bottom_eV": {"300 K": [-0.08, -0.02, 0.07, 0.31], "600 K": [-0.22, -0.1, 0.04, 0.29], "900 K": [-0.34, -0.2, -0.01, 0.25]}, "conductivity_mass_in_electron_masses": {"300 K": [0.18, 0.18, 0.19, 0.27], "600 K": [0.2, 0.2, 0.21, 0.3], "900 K": [0.23, 0.23, 0.24, 0.34]}, "seebeck_mass_in_electron_masses": {"300 K": [0.91, 0.91, 0.93, 1.2], "600 K": [0.95, 0.95, 0.96, 1.2], "900 K": [1.0, 1.0, 1.0, 1.2]}, "highest_power_factor_over_relaxation_time_1e10_W_per_m_K2_s": {"300 K": 20, "600 K": 54, "900 K": 91}, "doping_at_that_power_factor_per_cm3": {"300 K": 7e+19, "600 K": 2e+20, "900 K": 4e+20}, "seebeck_coefficient_at_that_power_factor_microvolt_per_K": {"300 K": -138, "600 K": -139, "900 K": -149}, "gap_of_these_bands_eV": 0.8}, "ground_state": {"method": "r²SCAN+rVV10", "program": "dft", "energy_above_hull_meV_per_atom": 67, "magnetic_order": "none"}, "notes_on_the_results": {"notes": ["The undoped crystal's own electrons and holes change the coefficient by 10 μV/K or more up to 10¹⁹ per cm³ at 900 K, and the second set's often at heavier doping and lower temperature too. Those values hang on the gap, and on giving electrons and holes the same relaxation time. r²SCAN usually makes a gap too narrow. HSE06 gives these bands a gap of 0.91 eV.", "The bands have a gap of 0.80 eV, against a gap of 0.86 eV without spin–orbit coupling.", "Within 0.3 eV of their bottom, the conduction bands have minima at a point near k = (0.45, 0.01, 0.01) (6 valleys) and at L (4 valleys, 0.29 eV higher). Here k is in the reciprocal axes of the conventional cell. Valleys with a barrier of under 15 meV between them count as one.", "The undoped values hang on the gap, and the coefficient above all on the assumption that electrons and holes have the same relaxation time. At 600 K they hold only for a perfect crystal, since a real one's defects can outnumber so few carriers. At 300 K the gap is too wide for the sums to give them.", "The remaining notes are on the crystal's structure and ground state.", "At its size, the gap in r²SCAN+rVV10 is typically 20 to 40% too narrow, by our tests, and can be under half the real one."]}, "run_times": {"this_property": ["r²SCAN single point, 2 runs (4 atoms): 5 s (5×5×5 k-mesh) and 7 s (7×7×7 k-mesh) on 4 vCPUs (AMD EPYC).", "r²SCAN single point with band energies, 4 runs (4 atoms, 5×5×5 k-mesh): from 6 s (bands at 31 k-points) to 7 s (bands at 21 k-points) on 4 vCPUs (AMD EPYC), summing to 25 s.", "r²SCAN+SOC single point with band energies, 2 runs (4 atoms, 5×5×5 k-mesh): 18 s (bands at 20 k-points) and 36 s (bands at 70 k-points) on 4 vCPUs (Intel Xeon).", "r²SCAN+SOC single point with band energies, 2 runs (4 atoms, 5×5×5 k-mesh): 14 s (bands at 120 k-points) and 31 s (bands at 104 k-points) on 16 vCPUs (Intel Xeon).", "BoltzTraP2, band interpolation and Boltzmann transport (4 atoms, 12 bands, 286 irreducible k-points): 11 s on 4 vCPUs (AMD EPYC).", "BoltzTraP2, band interpolation and search for valleys (4 atoms, 12 bands, 286 irreducible k-points): 9 s on 4 vCPUs (AMD EPYC).", "Together these used 19 vCPU-minutes."]}}